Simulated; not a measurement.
{"formula": "ZnPaCl6", "space_group": "C2/m", "property": "effective masses", "method": {"name": "r²SCAN+rVV10 without spin–orbit coupling or phonons, as the bare bands' conductivity masses, averaged over each edge's carriers at 300 K", "program": "The DFT code and BoltzTraP2 26.3.1"}, "notes": ["A carrier's mass is the harmonic mean over directions.", "The distance to the next band is the least at one k-point, among the states within 0.1 eV of the edge.", "A density-of-states mass is that of one band with both spins which would hold as many carriers.", "The moments are held in their order, which a real crystal may have lost at 300 K. Another order, even of nearly the same energy, can halve or double a heavy mass.", "Values are capped at 50 mₑ. A heavier mass is only rough, and the interpolation's noise can make it far too light.", "In reality an actinide's 5f bands are much changed by spin–orbit coupling and by correlation, which are left out, so the figures for any edge that is made of them are only a rough guide.", "Coordinates of k are in the reciprocal axes of the conventional cell.", "The remaining notes are on the crystal's structure and ground state.", "Few compounds of Pa have been made, so a missing competing phase is likelier than usual.", "A partly filled 5f shell has several states in r²SCAN, and a calculation can end in one that is up to 0.1 eV per atom above the lowest, with another gap and another ranking of the magnetic orders.", "r²SCAN puts the filled 5f levels of protactinium too high and the empty ones too low, so the real gap may be much wider than r²SCAN's, as it was by 1.5 to 2 eV in our tests of three dioxides.", "With spin–orbit coupling a gap in r²SCAN+rVV10 is usually too narrow, so it needn't be nearer the real one than the gap without.", "r²SCAN+rVV10 can choose the wrong magnetic order, or give one to a crystal that really has none."], "caution": "Some of these results are doubtful; see the notes after them.", "values": {"electron_mass_mₑ": 3.9, "electron_masses_by_direction_mₑ": {"along [10−1]": 1.8, "at 2° from [101]": 6.5, "along b": 16}, "electron_mass_within_layers_mₑ": 2.8, "electron_density_of_states_mass_mₑ": 3.7, "effective_density_of_conduction_states_at_300_K_per_cm3": 1.8e+20, "conduction_bottom_at": "near k = (0.29, 0, −0.25)", "distance_to_the_next_conduction_band_of_its_spin_eV": 0.07, "distance_to_the_conduction_bottom_of_the_other_spin_eV": 0.5, "hole_mass_mₑ": "over 50", "hole_masses_by_direction_mₑ": {"along b": "over 50", "at 6° from a": "over 50", "at 6° from the normal to the ab plane": "over 50"}, "hole_mass_within_layers_mₑ": "over 50", "hole_density_of_states_mass_mₑ": 22, "effective_density_of_valence_states_at_300_K_per_cm3": 2.6e+21, "valence_top_at": "Γ", "distance_to_the_next_valence_band_of_its_spin_eV": 2.68, "distance_to_the_valence_top_of_the_other_spin_eV": 2.72}, "structure": {"cell": {"a": 6.351, "b": 10.916, "c": 6.331, "beta": 107.86}, "sites": [["Zn", "2a", 0, 0, 0], ["Pa", "2d", 0, 0.5, 0.5], ["Cl", "4i", 0.2486, 0, 0.7603], ["Cl", "8j", 0.2259, 0.1598, 0.2336]], "relaxed_in": "r²SCAN+rVV10", "starting_structure": "a calculated one from the Alexandria database"}, "ground_state": {"method": "r²SCAN+rVV10", "program": "dft", "energy_above_hull_meV_per_atom": 71, "magnetic_order": "ferromagnetic", "kind_of_order_is_decided_in_this_method": false}, "notes_on_the_results": {"notes": ["Holes, whose edge lies at Γ: 170 mₑ along b, 260 at 6° from a and 620 at 6° from the normal to the ab plane, with a harmonic mean of 260. Within the layers the mass runs from 260 mₑ at 6° from a to 620 at 6° from the normal to the ab plane, with a harmonic mean of 360. Their density-of-states mass, that of one band with both spins which would hold as many carriers as all their valleys do, is 22.1 mₑ. At the edge's own wavevector, the next band of its spin lies 2.87 eV lower. Among the states within 0.1 eV of the edge, that vertical distance falls to about 2.68 eV. The other spin's edge lies about 2.72 eV lower.", "The gap of these bands, 1.09 eV, is well under HSE06's, 3.01, so their edges may be other states than the real ones, or have other shapes.", "The remaining notes are on the crystal's structure and ground state.", "The ground state's moments on protactinium are the spins alone, without the orbital moments that spin–orbit coupling brings. The real moments on protactinium, and their order, may be quite different, or they may vanish.", "The magnetic order is undecided, since the lowest states are too close to rank with confidence.", "The gap depends on the order: in r²SCAN+rVV10 and on the same k-points, another state, with opposed spins and no net moment, has a gap that is 0.09 eV wider."], "on_the_method": {"known_error": "We have no test on magnets or on bands as narrow as its electrons' and holes', whose masses depend strongly on the functional, and whose real carriers often hop as small polarons."}}, "run_times": {"this_property": ["r²SCAN+rVV10 single point with band energies, 6 runs (8 atoms, 192 k-points, spin-polarised): from 12 s (bands at 84 k-points) to 74 s (bands at 298 k-points) on 16 vCPUs, summing to 3.2 min.", "BoltzTraP2, band interpolation and Boltzmann transport (8 atoms, 4 bands, 576 irreducible k-points): 8 s on 4 vCPUs (AMD EPYC).", "Together these used 51 vCPU-minutes."]}}